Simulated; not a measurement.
{"formula": "RbMgZnCl5", "space_group": "C2/c", "property": "relaxed structure and formation energy", "method": {"name": "r²SCAN+rVV10", "program": "dft"}, "notes": ["A learned potential took the relaxation's first steps, and DFT finished it. No distortion of lower symmetry was looked for, except any that an order of spins or orbitals brings, so the crystal may be unstable against one.", "The hull is built from a list of measured and predicted phases of these elements, in the same method. Most of those were relaxed by a learned potential and then loosely by DFT, which in a few left the potential's cell as it was.", "A label such as Cl1 counts that element's sites, in the structure's order.", "The formation energy is relative to bcc Rb, hcp Mg, hcp Zn and Cl₂ molecules.", "Our list of phases has no other structure of this formula, so none was compared.", "The gap of a halide in r²SCAN+rVV10 is typically 25 to 35% too narrow, by our tests."], "structure": {"cell": {"a": 8.598, "b": 11.468, "c": 9.04, "beta": 111.7}, "sites": [["Rb", "4e", 0, 0.3462, 0.25], ["Mg", "4a", 0, 0, 0], ["Zn", "4e", 0, 0.6895, 0.25], ["Cl", "4e", 0, 0.0679, 0.25], ["Cl", "8f", 0.1097, 0.2008, 0.6047], ["Cl", "8f", 0.1929, 0.423, 0.9388]], "relaxed_in": "r²SCAN+rVV10", "before_relaxation": {"source": "a calculated one from the Alexandria database", "space_group": "C2/c", "cell": {"a": 8.884, "b": 11.734, "c": 9.279, "beta": 112.88}, "sites": [["Rb", "4e", 0, 0.3412, 0.25], ["Mg", "4a", 0, 0, 0], ["Zn", "4e", 0, 0.6912, 0.25], ["Cl", "4e", 0, 0.064, 0.25], ["Cl", "8f", 0.1039, 0.1999, 0.6043], ["Cl", "8f", 0.1945, 0.4257, 0.9273]]}}, "values": {"formation_energy_eV_per_atom": -1.959, "energy_above_hull_meV_per_atom": 17, "cohesive_energy_eV_per_atom": 3.32, "band_gap_eV": 5.15, "gap_is_direct": false, "least_direct_gap_eV": 5.16, "density_g_per_cm3": 2.83, "volume_Å3_per_atom": 25.88, "magnetic_order": "none", "dimensions_of_bonding": 3, "is_polar": false, "nearest_neighbours_Å": {"Zn–Cl": 2.26, "Mg–Cl": 2.39, "Rb–Cl": 3.17}, "neighbours": {"Rb": "9 Cl (7 at 3.17 to 3.42 and 2 at 3.86 Å)", "Mg": "6 Cl (2 at 2.39, 2 at 2.54 and 2 at 2.64 Å) [MgCl₆ octahedron, uneven bonds, angles 86 to 94°]", "Zn": "4 Cl (2 at 2.26 and 2 at 2.29 Å) [ZnCl₄ tetrahedron, angles 103 to 114°]", "Cl1": "2 Mg at 2.39 Å (142° apart) and 1 Rb at 3.19 Å", "Cl2": "1 Zn at 2.26 Å, 1 Mg at 2.54 Å and 2 Rb at 3.17 and 3.42 Å", "Cl3": "1 Zn at 2.29 Å, 1 Mg at 2.64 Å and 2 Rb at 3.25 and 3.86 Å"}, "shortest_distances_of_other_pairs_Å": {"Rb–Zn": 3.94}, "lowest_mixture_of_other_formulas": [{"formula": "RbMgCl3", "space_group": "P6_3/mmc", "share_of_atoms": 0.625, "formation_energy_eV_per_atom": -2.307, "structure_is_from": "the Materials Project"}, {"formula": "ZnCl2", "space_group": "P4_2/nmc", "share_of_atoms": 0.375, "formation_energy_eV_per_atom": -1.424, "structure_is_from": "the Materials Project"}], "energy_above_that_mixture_meV_per_atom": 17}, "notes_on_the_results": {"notes": ["Through its 6 Cl, Mg shares corners with 2 Mg (Mg–Cl–Mg 142°) and 4 Zn. Through its 4 Cl, Zn shares corners with 4 Mg. That count leaves out Rb.", "No moments survive from a start with parallel spins.", "The band gap is indirect, from a point near k = (0, 0.22, 0) to Γ. At their nearest, the two edges' k-points lie 0.12 Å⁻¹ apart. The least direct gap lies at Γ. Here k is in the reciprocal axes of the conventional cell."], "on_the_method": {"known_error": "On compounds with a large volume per atom in our tests, it missed measured formation enthalpies by 0.06 eV per atom and volumes by 1.7% on average. Its competing phases and elements may have used any of our builds. Put on one zero, their energies agreed within 0.13 meV per atom in nine of ten, but about one magnetic run in fifty ended in another state."}}, "run_times": {"relaxation_and_ground_state": ["The learned potential PET-MAD, first guess at the structure, which DFT may not use (16 atoms): 13 s on 4 vCPUs (AMD EPYC).", "r²SCAN+rVV10 single point (16 atoms, 24 k-points, spin-polarised): 17 s on 4 vCPUs (AMD EPYC).", "r²SCAN+rVV10 single point (16 atoms, 100 k-points): 17 s on 16 vCPUs (Intel Xeon).", "r²SCAN+rVV10 relaxation (16 atoms, 24 k-points, 6 steps): 5 s on 16 vCPUs (AMD EPYC).", "r²SCAN+rVV10 single point with band energies, 2 runs (16 atoms, 24 k-points): 8 s (bands at 24 k-points) and 20 s (bands at 73 k-points) on 16 vCPUs.", "Together these used 15 vCPU-minutes."]}}